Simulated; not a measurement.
{"formula": "BaSrZrSnO6", "space_group": "F-43m", "property": "Raman spectrum", "method": {"name": "harmonic modes at Γ, from force constants, Born charges and Raman tensors by perturbation theory in r²SCAN, with Placzek's formula for a powder's areas at 532 nm and 300 K, off resonance", "program": "The DFT code, with our own scripts for the modes, their symmetries and their areas", "known_error": "In our tests on 40 insulators, half of 110 measured Raman lines were met within 1.4%, and nine in ten within 7%; none of those crystals had an imaginary mode at Γ."}, "notes": ["Strongest means of largest area. Widths aren't calculated, and a narrow line may stand taller.", "Only a few kinds of bond are examined in naming a mode's motion, so it may also stretch others.", "Polar modes are given at their transverse frequencies, with only the Raman area that is scattered within about 15 cm⁻¹ of those. Their longitudinal and oblique waves scatter at other frequencies, and are left out of the lines, the total and the shares.", "Stability away from Γ wasn't calculated.", "The values leave out spin–orbit coupling.", "The remaining notes are on the crystal's structure and ground state.", "The gap in r²SCAN is typically 20 to 30% too narrow, by our tests."], "caution": "Some of these results are doubtful; see the notes after them.", "values": {"lines_allowed_by_symmetry": 8, "strongest_line_cm-1": null, "strongest_line_percent_of_area": null, "strongest_line_efficiency_1e-9_per_cm_per_sr": null, "total_efficiency_1e-9_per_cm_per_sr": null, "lines": [{"frequency_cm-1": 62, "symmetry": "T2", "area_percent_of_strongest": null, "kinetic_energy_and_motion": "Sr 76%, O 17%"}, {"frequency_cm-1": 123, "symmetry": "T2", "area_percent_of_strongest": null, "kinetic_energy_and_motion": "Ba 73%"}, {"frequency_cm-1": 251, "symmetry": "T2", "area_percent_of_strongest": null, "kinetic_energy_and_motion": "O 57%, Zr 25%"}, {"frequency_cm-1": 297, "symmetry": "T2", "area_percent_of_strongest": null, "kinetic_energy_and_motion": "Zr 50%, Sn 49%"}, {"frequency_cm-1": 375, "symmetry": "T2", "area_percent_of_strongest": null, "kinetic_energy_and_motion": "O 98%"}, {"frequency_cm-1": 565, "symmetry": "E", "area_percent_of_strongest": null, "kinetic_energy_and_motion": "O 100%; stretches Sn–O and Zr–O"}, {"frequency_cm-1": 609, "symmetry": "T2", "area_percent_of_strongest": null, "kinetic_energy_and_motion": "O 96%; stretches Sn–O and Zr–O"}, {"frequency_cm-1": 807, "symmetry": "A1", "area_percent_of_strongest": null, "kinetic_energy_and_motion": "O 100%; stretches Sn–O and Zr–O"}], "optical_modes_by_where_symmetry_allows_them": {"Raman": "A1 + E", "Raman and infrared": "6T2", "neither Raman nor infrared": "2T1"}, "mean_electronic_permittivity": 4.12}, "structure": {"cell": {"a": 8.27}, "sites": [["Ba", "4a", 0, 0, 0], ["Sr", "4b", 0.5, 0.5, 0.5], ["Zr", "4c", 0.25, 0.25, 0.25], ["Sn", "4d", 0.75, 0.75, 0.75], ["O", "24g", 0.5016, 0.25, 0.25]], "relaxed_in": "r²SCAN", "starting_structure": "a calculated one from the Materials Project"}, "ground_state": {"method": "r²SCAN", "program": "dft", "energy_above_hull_meV_per_atom": 20, "magnetic_order": "none"}, "notes_on_the_results": {"notes": ["By the unsettled areas, the line of largest area, at 565 cm⁻¹ and of symmetry E, has an efficiency of 66.3 × 10⁻⁹ per cm and steradian, and 72% of the area of all the transverse lines. Together, they have 91.9 × 10⁻⁹ per cm and steradian.", "No strongest line or area counts as a value, since the structure is unstable as calculated.", "An imaginary frequency means that in r²SCAN the crystal would distort along that vibration. Moving the atoms along the vibration at 112i cm⁻¹ would lower the space group to I-4, R3 or Cm, or further, depending on how its components are combined.", "An imaginary mode, T1 at 112i cm⁻¹, isn't Raman-active, and so isn't among the lines."]}, "run_times": {"this_property": ["r²SCAN DFPT Γ-point phonons, permittivity and Born charges with their ground state (10 atoms, 4×4×4 k-mesh, further k-points of its own for the field's response): 39 s on 4 vCPUs (AMD EPYC).", "r²SCAN DFPT Raman tensors and χ⁽²⁾ with their ground state (10 atoms, 3×3×3 k-mesh, 4×4×4 k-mesh for the density and further k-points of its own for the field's response): 18 s on 16 vCPUs (Intel Xeon).", "Together these used 7.4 vCPU-minutes."]}}